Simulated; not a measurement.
{"property": "capture of carriers at a defect's level", "host": "β-Ga₂O₃", "formula": "Ga2O3", "space_group": "C2/m", "defect": "Be on a site of Ga next to a vacancy of Ga", "symbol": "Be_Ga–v_Ga", "level": "(+1/0)", "lies_on": "site 1 of Ga's 2 kinds (4 O at a mean 1.84 Å in the crystal) and site 2 of Ga's 2 kinds (6 O at a mean 2.00 Å in the crystal)", "method": "Every value is calculated by DFT, and not measured, in our plane-wave PAW DFT code. Each is under its method's name: the screened hybrid HSE06; DD-r²SCAN, which is r²SCAN with a share of 1/ε∞ = 0.265 of unscreened exact exchange; the middle-range hybrid HISS; or plain r²SCAN, whose gap is too narrow. The cell has 170 sites, on r²SCAN's lattice, with one mean-value k-point and smooth cutoffs centred on 510 eV (HSE06 and HISS) and 540 eV (DD-r²SCAN and r²SCAN). Each charge's start came from a search of many sites, shapes and spins in r²SCAN and HSE06, on an earlier build. HSE06 relaxed those starts. To find two states that a downhill path joins, one charge's structure is then given the other charge and relaxed. Each method relaxed both states at those spins, and followed each along the line through the minima, with closed shells kept unpolarised. Lower electronic states were searched for at both minima's structures, and not at the other points. The points take a looser SCF tolerance than the default, which moved a test's energy by under 0.2 meV. Where the carrier leaves its orbital on the defect, the difference of the two curves is extended as a straight line. Levels have Kumagai and Oba's correction (Phys. Rev. B 89, 195205), and count from that method's own band edges. The ions beyond the cell are added, as a second vibration that a point charge displaces, to the relaxation energies, Huang–Rhys factors, light, barriers and cross-sections. Cross-sections follow Alkauskas, Yan and Van de Walle (Phys. Rev. B 90, 075202), on each method's anharmonic curves. All take HSE06's electron–phonon coupling with the bands within 26 meV of the edge, uncorrected for the cell's charge, and a point charge's Sommerfeld factor at HSE06's harmonic mean mass. That analysis is by our own code. There is no spin–orbit coupling, dispersion term, vibrational entropy or narrowing of the gap by vibrations.", "lab_check": {"result": "This kind missed most of the marks that were set before it was compared with measurements. Only its levels passed. The figures are HSE06's, mostly for Si, Ge and GaN, and no gate oxide or silicon nitride was checked.", "levels": "Passed in HSE06 and DD-r²SCAN, and missed in the other two. 55 of 57 were found, and missed by 0.13 eV on average (10% of the gap), and by up to 0.67. DD-r²SCAN's missed by 0.13, HISS's by 0.18 and r²SCAN's by 0.28. Differences within a host missed by 0.14 eV, which is 90% of their mean size, though those over 0.2 eV had the right sign in 93% of pairs. The only three in oxides (Ga₂O₃ and ZnO) were all about 0.4 eV too shallow (34 to 71% of their depth). HSE06's gaps of GaN and AlN are 8% too narrow, and the other hybrids' 5 to 16% too wide. Oxides' gaps may be further off.", "relaxation_energies": "Missed. 20 were too large by 0.17 eV on average (53% of the measured mean), as an offset and not a factor, and the other hybrids' were larger still. In GaN about 0.07 eV of that comes from how the measured ones are defined. Changes within a host were good to 28%, and those over 0.1 eV had the right sign in 96% of pairs. Ten phonon energies were 37% too low, largely as they leave out the ions beyond the cell.", "light": "Missed. All 16 energies were too low, by 0.45 eV on average (17%; DD-r²SCAN's missed by 12% and HISS's by 11%) and by up to 1.3 in ZnO, though changes over 0.2 eV within a host all had the right sign. Ten widths in GaN were within 11% on average, but their order was unreliable.", "cross_sections": "Missed badly. 30 of 44 got a value. The 16 that release under three times their relaxation energy were off by a median factor of 10, and by up to 10⁵. The other 14 were off by a median factor of about 6,000, and by up to 10¹⁰ or more, nearly all too low, as were all 7 at attractive centres.", "barriers": "Missed. The cross-sections' own had a value for only 11, which missed by 0.02 eV on average, or as much as their size. Of the 16 classical barriers on the curves, 8 were under 0.1 eV, and the rest were 0.12 to 2.3 eV. So a high barrier or a small cross-section here doesn't show that the real capture is slow."}, "known_error": "A random sample, of 69 levels of 25 defects, was repeated in HSE06 in a cell about twice as large, at one k-point. In gaps over 2 eV the levels moved by 0.3% of the gap on average, the relaxation energies by 1.5% of their mean and the barriers by 5% of theirs. In narrower gaps those were 1.3%, 7% and 27%, the last mostly in a few cases. Cross-sections typically moved under twofold, but at worst by over 10⁵ (in Ge). By the later, fuller set of those repeats, about one in nine distances between the minima, and one in seven Huang–Rhys factors, moved by 10% or more. Searching 26 crossings in all coordinates changed their barriers by about 20% of their mean, and lowered 5 by over 0.1 eV. In a small cell, VASP's HSE06 repeated 172 sums of the two relaxation energies to 0.3% of their mean in the wider gaps, and to 0.5% in the narrower. In one more it ended in another electronic state, and was 55% higher. A barrier that rests on an extended curve is rough. Searching 61 defects again, with three times the random moves, found a lower state at 7 of their 183 stable charges (4%).", "definitions": "Q is the mass-weighted distance along the straight line from the higher charge's minimum (x = 0) to the lower's (x = 1). A charge's relaxation energy is its energy at the other's structure above its own minimum. Its phonon energy is from the cell's curvature along Q about that minimum, and its Huang–Rhys factor counts the phonons in its relaxation. A barrier on the curves is the least classical energy at which the two states meet, with the carrier at its band's edge. Tunnelling or a crossing off the line can make a real activation energy far lower, and a repulsive centre's field adds to it. Marcus's is (released − λ)²/4λ, for the mean relaxation energy λ, where the two are within twofold. A capture is inverted if it releases more than the final charge's relaxation energy. Light's energies are vertical ones, between the level and that band's edge. They're given where they lie in the gap and both charges keep the carrier on the defect, and don't show that it glows. A width is at half height, for a Gaussian. It takes one vibration along the line for all those in the cell, and so is narrower than they would give wherever soft and stiff ones both take part. A cross-section is for direct capture by many phonons alone, into one final structure, and is the coefficient over √(3kT/m), with the density-of-states mass. It leaves out capture through excited or hydrogen-like states, other vibrations, Auger capture and light, so a real one can be far larger. The carrier is taken to be in its band, though many oxides trap holes by themselves. A host's atom between the sites, with an empty site beside it, has sometimes just swung aside by about 1 Å, with its bonds whole. A small v is a vacancy.", "notes_with_values_in_HSE06_unless_they_name_another_method": ["In this host HSE06 traps a hole with no defect, about 0.24 eV from its band's edge. So a defect binds one only by as much as its level is deeper than that.", "Some of these results are doubtful; see the notes after them."], "band_gap_eV": {"HSE06": 4.21, "DD-r²SCAN": 5.54, "HISS": 5.39, "r²SCAN": 3.02}, "level_above_valence_band_eV": {"HSE06": 1.84, "DD-r²SCAN": 2.5, "HISS": 2.36, "r²SCAN": 1.14}, "distance_between_the_minima_u½Å": {"HSE06": 2.62, "DD-r²SCAN": 2.66, "HISS": 2.75, "r²SCAN": 2.35}, "longest_move_of_an_atom_Å": {"HSE06": 0.2, "DD-r²SCAN": 0.17, "HISS": 0.17, "r²SCAN": 0.32}, "part_of_each_relaxation_energy_from_ions_beyond_the_cell_eV": 0.3, "states": [{"charge": 1, "net_spin_μB": 1, "structure_in_HSE06": "One O lies 0.58 Å from a 4-fold site of Ga, with 2 O at 1.32 to 1.33 Å. One Be lies 0.83 Å from a 6-fold site of Ga, with 3 O at 1.57 to 1.60 Å. A 4-fold site of O is empty, 1.97 Å from the O and 5.27 Å from the Be. Those two atoms are 4.14 Å apart.", "relaxation_energy_eV": {"HSE06": 1.17, "DD-r²SCAN": 1.3, "HISS": 1.4, "r²SCAN": 0.95}, "phonon_energy_meV": {"HSE06": 33, "DD-r²SCAN": 34, "HISS": 34, "r²SCAN": 33}, "Huang_Rhys_factor": {"HSE06": 30.0, "DD-r²SCAN": 33.0, "HISS": 36.0, "r²SCAN": 23.0}}, {"charge": 0, "net_spin_μB": 0, "structure_in_HSE06": "One O lies 0.75 Å from a 4-fold site of Ga, with 2 O at 1.40 to 1.43 Å. One Be lies 0.82 Å from a 6-fold site of Ga, with 3 O at 1.57 to 1.61 Å. A 4-fold site of O is empty, 1.92 Å from the O and 5.27 Å from the Be. Those two atoms are 4.30 Å apart.", "relaxation_energy_eV": {"HSE06": 1.35, "DD-r²SCAN": 1.45, "HISS": 1.52, "r²SCAN": 1.07}, "phonon_energy_meV": {"HSE06": 38, "DD-r²SCAN": 39, "HISS": 39, "r²SCAN": 37}, "Huang_Rhys_factor": {"HSE06": 31.0, "DD-r²SCAN": 33.0, "HISS": 35.0, "r²SCAN": 25.0}}], "electron_capture": {"reaction": "Be_Ga–v_Ga(+1) + e⁻ → Be_Ga–v_Ga(0)", "centre": "attractive", "energy_released_eV": {"HSE06": 2.36, "DD-r²SCAN": 3.04, "HISS": 3.03, "r²SCAN": 1.88}, "Marcus's_barrier_eV": {"HSE06": 0.24, "DD-r²SCAN": 0.5, "HISS": 0.42, "r²SCAN": 0.19}, "emitted_light_eV": {"HSE06": 1.01, "DD-r²SCAN": 1.59, "HISS": 1.51, "r²SCAN": 0.81}, "its_width_at_0_K_eV": {"HSE06": 0.57, "DD-r²SCAN": 0.6, "HISS": 0.61, "r²SCAN": 0.51}, "absorbed_light_that_frees_the_carrier_eV": {"HSE06": 3.53, "DD-r²SCAN": 4.34, "HISS": 4.43, "r²SCAN": 2.83}, "doubts_on_the_cross_section": "With the coupling at Be_Ga–v_Ga(+1) instead, HSE06 gives 4.5e-18 cm². An attractive centre often captures much faster through its hydrogen-like states.", "direct_multiphonon_cross_section_at_300_K_cm²": {"HSE06": 2.4e-16, "DD-r²SCAN": 6.3e-19, "HISS": 2.6e-18, "r²SCAN": 4.4e-16}, "its_range_among_the_hybrids_in_decades": 2.6, "in_HSE06": {"coupling_eV_per_u½Å": 0.024, "coupling_taken_at": "Be_Ga–v_Ga(0)", "Sommerfeld_factor_at_300_K": 7.7, "coefficient_at_300_K_cm³_per_s": 5.3e-09, "cross_section_cm²": {"150 K": 1.3e-16, "450 K": 4.7e-16}, "its_activation_energy_near_300_K_eV": 0.04}}, "hole_capture": {"reaction": "Be_Ga–v_Ga(0) + h⁺ → Be_Ga–v_Ga(+1)", "centre": "neutral", "energy_released_eV": {"HSE06": 1.84, "DD-r²SCAN": 2.5, "HISS": 2.36, "r²SCAN": 1.14}, "barrier_rests_on_an_extended_curve_in": "HSE06, DD-r²SCAN, HISS and r²SCAN", "barrier_on_the_curves_eV": {"r²SCAN": 0.01}, "Marcus's_barrier_eV": {"HSE06": 0.07, "DD-r²SCAN": 0.23, "HISS": 0.14, "r²SCAN": 0.0}, "emitted_light_eV": {"HSE06": 0.67, "DD-r²SCAN": 1.2, "HISS": 0.96, "r²SCAN": 0.19}, "its_width_at_0_K_eV": {"HSE06": 0.48, "DD-r²SCAN": 0.51, "HISS": 0.56}, "absorbed_light_that_frees_the_carrier_eV": {"HSE06": 3.19, "DD-r²SCAN": 3.95, "HISS": 3.88, "r²SCAN": 2.21}, "doubts_on_the_cross_section": "With the coupling at Be_Ga–v_Ga(0) instead, HSE06 gives 2.9e-17 cm².", "direct_multiphonon_cross_section_at_300_K_cm²": {"HSE06": 3.1e-16, "DD-r²SCAN": 1.3e-18, "HISS": 6.4e-17, "r²SCAN": 5.5e-15}, "its_range_among_the_hybrids_in_decades": 2.4, "in_HSE06": {"coupling_eV_per_u½Å": 0.016, "coupling_taken_at": "Be_Ga–v_Ga(+1)", "Sommerfeld_factor_at_300_K": 1.0, "coefficient_at_300_K_cm³_per_s": 1.9e-09, "cross_section_cm²": {"150 K": 2.5e-16, "450 K": 4.5e-16}, "its_activation_energy_near_300_K_eV": 0.02}}, "agreement_between_methods": {"the_level_lies": {"in the gap's lower half": "HSE06, DD-r²SCAN, HISS and r²SCAN"}, "the_lower_barrier_on_the_curves_is": {"the hole's": "HSE06, HISS and r²SCAN", "neither, within 0.05 eV or both too high": "DD-r²SCAN"}, "the_electron's_capture_is": {"inverted": "HSE06, DD-r²SCAN, HISS and r²SCAN"}, "the_hole's_capture_is": {"inverted": "HSE06, DD-r²SCAN, HISS and r²SCAN"}, "range_of_λ_among_the_hybrids_as_percent_of_its_mean": 15}, "atoms_in_HSE06": {"orbital_that_takes_the_carrier": "By Löwdin's projections at x = 0.5 and one k-point, which can make like atoms differ, it has 42% on O1 (mostly p), 17% on O2 (mostly p), 16% on O3 (mostly p) and 11% on O7 (mostly p), and 2% on the half of the atoms that is furthest from the defect.", "bonds_and_near_distances_that_change_most_Å_from_+1_to_0": ["Ga6–O3 2.277 → 2.040", "Ga5–O3 2.071 → 1.949", "Ga6–O9 1.966 → 2.072", "O3–O1 1.331 → 1.427", "O2–O1 1.320 → 1.397", "Ga4–O2 1.935 → 1.859"], "columns": "atom | place at x = 0, in Å from the defect's middle | move to x = 1, in Å | moments at x = 0 and 1, in μB | Bader charges likewise", "nearest_atoms": ["O1 | 0.97 0.33 0.73 | 0.18 -0.08 0.03 | 0.44 0.00 | 0.15 -0.08", "Be1 | -2.94 -0.92 0.22 | 0.00 0.00 0.00 | 0.00 0.00 | 1.76 1.76", "O2 | 0.11 -0.60 0.37 | -0.04 0.07 0.00 | 0.19 0.00 | -0.46 -0.60", "O3 | 1.13 0.46 2.05 | 0.01 0.03 0.12 | 0.21 0.00 | -0.52 -0.74", "O4 | -2.69 0.47 0.92 | -0.05 0.01 0.01 | 0.00 0.00 | -1.46 -1.46", "O5 | -2.58 -2.31 0.89 | -0.01 0.01 0.01 | 0.00 0.00 | -1.47 -1.47", "O6 | -4.16 -0.95 -0.82 | 0.00 -0.01 -0.01 | 0.00 0.00 | -1.47 -1.47", "Ga1 | 4.06 0.59 -0.23 | -0.01 -0.01 0.02 | 0.00 0.00 | 2.01 2.01", "Ga2 | 2.16 -1.07 -2.52 | 0.00 0.00 0.03 | 0.00 0.00 | 2.01 2.01", "Ga3 | 2.15 2.27 -2.50 | -0.01 0.00 0.01 | 0.00 0.00 | 2.01 2.01", "O7 | -0.42 2.10 0.04 | -0.05 0.03 -0.02 | 0.07 0.00 | -1.27 -1.30", "O8 | 2.39 0.60 -3.44 | -0.01 0.00 0.01 | 0.00 0.00 | -1.33 -1.33", "Ga4 | 0.79 -2.41 0.42 | -0.09 0.13 -0.02 | 0.02 0.00 | 1.99 1.97", "Ga5 | 0.70 -1.03 3.42 | 0.04 0.03 -0.06 | 0.00 0.00 | 2.05 2.05", "Ga6 | 0.69 2.24 3.40 | 0.03 -0.09 -0.12 | 0.01 0.00 | 2.04 2.04", "O9 | 0.57 3.66 4.76 | 0.01 -0.02 -0.04 | 0.00 0.00 | -1.35 -1.35"]}, "curves_in_HSE06": {"columns": "x | Q in u½Å | the cell's energy in eV above its own minimum, of Be_Ga–v_Ga(+1) | of Be_Ga–v_Ga(0). Brackets mark a point that the curve leaves out, as one charge's electrons are changing their state there or before it, and a dash one that wasn't obtained.", "points": ["-1.74 | -4.56 | 2.616 | –", "-1.28 | -3.34 | 1.402 | (4.339)", "-0.83 | -2.17 | 0.594 | 3.081", "-0.39 | -1.03 | 0.136 | 1.925", "0.00 | 0.00 | 0.000 | 1.053", "0.25 | 0.65 | 0.056 | 0.613", "0.50 | 1.31 | 0.226 | 0.281", "0.75 | 1.96 | 0.507 | 0.072", "1.00 | 2.62 | 0.873 | 0.000", "1.35 | 3.54 | (1.375) | 0.151", "1.69 | 4.44 | – | 0.610", "2.04 | 5.35 | – | 1.408", "2.40 | 6.29 | – | 2.607"]}, "host_crystal": {"primitive_cell_Å": ["0.0000 3.0398 0.0000", "-1.3888 0.0000 5.6410", "6.1283 -1.5199 0.0022"], "supercell_matrix": [[-2, -2, -1], [-4, 1, 0], [1, -1, -2]], "nearest_image_Å": 12.6, "means_over_directions_in_r²SCAN": {"optical_permittivity": 3.78, "static_permittivity": 11.0, "mean_longitudinal_optical_phonon_meV": 80}, "masses_of_one_band_and_valley_in_HSE06": {"electron": {"density_of_states": 0.27, "harmonic_mean": 0.27}, "hole": {"density_of_states": 3.7, "harmonic_mean": 3.6}}}, "notes_on_the_results": {"notes_with_values_in_HSE06_unless_they_name_another_method": ["The search for starts, in HSE06 or r²SCAN, met a state well under its own lowest Be_Ga–v_Ga(+1), at this charge or another, in which the host had rearranged further or another defect had formed. That state wasn't taken as a start.", "In Be_Ga–v_Ga(+1) an atom has taken another's site.", "The search for starts, in HSE06 or r²SCAN, met a state well under its own lowest Be_Ga–v_Ga(0), at this charge or another, in which the host had rearranged further or another defect had formed. That state wasn't taken as a start."]}, "run_times": ["HSE06 relaxation and search for lower electronic states in our DFT code, 3 runs (169 atoms): 28 to 51 s each on one H100.", "HSE06 in our DFT code: both charges' relaxations, the points of both curves, and the searches for lower electronic states (169 atoms): 269 s on one H100.", "HSE06 relaxation of the perfect supercell, and band edges in the primitive cell, in our DFT code (170 atoms): 19 s on one H200.", "HSE06 electron–phonon couplings with the band edges in our DFT code (169 atoms): 190 s on one H100.", "DD-r²SCAN in our DFT code: both charges' relaxations, the points of both curves, and the searches for lower electronic states (169 atoms): 271 s on one H100.", "DD-r²SCAN relaxation of the perfect supercell, and band edges in the primitive cell, in our DFT code (170 atoms): 17 s on one H200.", "HISS in our DFT code: both charges' relaxations, the points of both curves, and the searches for lower electronic states (169 atoms): 265 s on one H100.", "HISS relaxation of the perfect supercell, and band edges in the primitive cell, in our DFT code (170 atoms): 51 s on one H200.", "r²SCAN in our DFT code: both charges' relaxations, the points of both curves, and the searches for lower electronic states (169 atoms): 1,080 s on 32 vCPUs (AMD EPYC 9755).", "r²SCAN relaxation of the perfect supercell, and band edges in the primitive cell, in our DFT code (170 atoms): 20 s on 32 vCPUs (AMD EPYC)."]}